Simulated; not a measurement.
{"series": "Core levels after adsorption of EtCOOH on bare oxides", "what_changes": "the oxide", "about": "These values are gathered from the members' own records, and the series may have further members that aren't given here. A pair of members is compared in the methods that have both. The methods disagree on it if two put it in opposite orders, each by more than any stated margin, and it's otherwise too close to tell if one is within that margin. Signs are counted likewise. A percentage is null where the mean size is within the margin. Agreement between methods doesn't show that they're right.", "quantities": [{"quantity": "O 1s binding energy from the clean face's vacuum level, in eV", "methods_and_checks": ["Plane-wave PAW DFT in VASP 6.6.1, as the difference of total energies with and without a core hole, corrected on a surface for the hole's periodic images. Each functional takes the same structure, which r²SCAN+rVV10 in our DFT code relaxed, mostly from a learned potential's proposal. Each element's binding energies are tied to one measured line, so the functionals' agreement on their size shows little, and it's their changes between members that test them. The runs have a frozen core, and on our test molecules r²SCAN's 2p shifts of Al, Si, P and S were on average 6 to 7% larger than all-electron PySCF's, by up to 0.6 eV, and some metals' were off by as large a share or more. A small shift whose initial- and final-state parts nearly cancel can be off by a larger one. A member with unlike atoms of an element gives the sort that its note names. Unless the quantity names an element, that atom can be of another element from one member to the next, as the one that binds comes first. Outside metals each face has its own zero, its vacuum level, so a change of binding energy between faces includes that of their potentials, and spectra wouldn't show it as it stands. Members can differ in their site and coverage, and their own records have the known errors."], "members": [{"member": "bare α-Al₂O₃(0001)", "note": "1s of O in EtCOOH, bonded to C, and to Al of the surface; its own record has a doubt. Its energy was slow to settle, probably as electrons drifted into a level that the hole pulls down, so every functional's value may include some or all of that transfer. Its values, but for PBEsol's, are from a second start, which stops sooner, with less transfer of electrons, and where a transfer is real the first may be the better.", "HSE06": 539.42, "PBEsol": 539.37}, {"member": "bare anatase TiO₂(101)", "note": "1s of O in EtCOOH, bonded to C, and to Ti of the surface", "r²SCAN": 537.87, "HSE06": 537.9, "PBEsol": 537.85}, {"member": "bare monoclinic ZrO₂(-111)", "note": "1s of O in EtCOOH, bonded to C, and to Zr of the surface; its sort is unchecked against measurements", "r²SCAN": 536.17, "HSE06": 536.13, "PBEsol": 536.28}, {"member": "bare monoclinic HfO₂(-111)", "note": "1s of O in EtCOOH, bonded to C, and to Hf of the surface; its sort is unchecked against measurements", "r²SCAN": 536.42, "HSE06": 536.37, "PBEsol": 536.52}]}, {"quantity": "shift from free EtCOOH's O bonded to C, in eV", "methods_and_checks": ["Plane-wave PAW DFT in VASP 6.6.1, as the difference of total energies with and without a core hole, corrected on a surface for the hole's periodic images. Each functional takes the same structure, which r²SCAN+rVV10 in our DFT code relaxed, mostly from a learned potential's proposal. Each element's binding energies are tied to one measured line, so the functionals' agreement on their size shows little, and it's their changes between members that test them. The runs have a frozen core, and on our test molecules r²SCAN's 2p shifts of Al, Si, P and S were on average 6 to 7% larger than all-electron PySCF's, by up to 0.6 eV, and some metals' were off by as large a share or more. A small shift whose initial- and final-state parts nearly cancel can be off by a larger one. A member with unlike atoms of an element gives the sort that its note names. Unless the quantity names an element, that atom can be of another element from one member to the next, as the one that binds comes first. Outside metals each face has its own zero, its vacuum level, so a change of binding energy between faces includes that of their potentials, and spectra wouldn't show it as it stands. Members can differ in their site and coverage, and their own records have the known errors."], "members": [{"member": "bare α-Al₂O₃(0001)", "note": "1s of O in EtCOOH, bonded to C, and to Al of the surface; counted from free EtCOOH's O bonded to C; its own record has a doubt. Its energy was slow to settle, probably as electrons drifted into a level that the hole pulls down, so every functional's value may include some or all of that transfer. Its values, but for PBEsol's, are from a second start, which stops sooner, with less transfer of electrons, and where a transfer is real the first may be the better.", "HSE06": 1.36, "PBEsol": 1.24}, {"member": "bare anatase TiO₂(101)", "note": "1s of O in EtCOOH, bonded to C, and to Ti of the surface; counted from free EtCOOH's O bonded to C", "r²SCAN": -0.19, "HSE06": -0.16, "PBEsol": -0.28}, {"member": "bare monoclinic ZrO₂(-111)", "note": "1s of O in EtCOOH, bonded to C, and to Zr of the surface; counted from free EtCOOH's O bonded to C; its sort is unchecked against measurements", "HSE06": -1.93, "PBEsol": -1.84}, {"member": "bare monoclinic HfO₂(-111)", "note": "1s of O in EtCOOH, bonded to C, and to Hf of the surface; counted from free EtCOOH's O bonded to C; its sort is unchecked against measurements", "HSE06": -1.69, "PBEsol": -1.6}]}, {"quantity": "shift from free EtCOOH's O bonded to H and C, in eV", "methods_and_checks": ["Plane-wave PAW DFT in VASP 6.6.1, as the difference of total energies with and without a core hole, corrected on a surface for the hole's periodic images. Each functional takes the same structure, which r²SCAN+rVV10 in our DFT code relaxed, mostly from a learned potential's proposal. Each element's binding energies are tied to one measured line, so the functionals' agreement on their size shows little, and it's their changes between members that test them. The runs have a frozen core, and on our test molecules r²SCAN's 2p shifts of Al, Si, P and S were on average 6 to 7% larger than all-electron PySCF's, by up to 0.6 eV, and some metals' were off by as large a share or more. A small shift whose initial- and final-state parts nearly cancel can be off by a larger one. A member with unlike atoms of an element gives the sort that its note names. Unless the quantity names an element, that atom can be of another element from one member to the next, as the one that binds comes first. Outside metals each face has its own zero, its vacuum level, so a change of binding energy between faces includes that of their potentials, and spectra wouldn't show it as it stands. Members can differ in their site and coverage, and their own records have the known errors."], "members": [{"member": "bare α-Al₂O₃(0001)", "note": "1s of O in EtCOOH, bonded to H and C; counted from free EtCOOH's O bonded to H and C; its own record has a doubt. Its energy was slow to settle, probably as electrons drifted into a level that the hole pulls down, so every functional's value may include some or all of that transfer. Its values, but for PBEsol's, are from a second start, which stops sooner, with less transfer of electrons, and where a transfer is real the first may be the better.", "HSE06": 1.09, "PBEsol": 0.92}, {"member": "bare anatase TiO₂(101)", "note": "1s of O in EtCOOH, bonded to H and C; counted from free EtCOOH's O bonded to H and C", "r²SCAN": -1.05, "HSE06": -1.01, "PBEsol": -1.12}, {"member": "bare monoclinic ZrO₂(-111)", "note": "1s of O in EtCOOH, bonded to H and C, and to Zr of the surface; counted from free EtCOOH's O bonded to H and C; its sort is unchecked against measurements", "r²SCAN": -2.45, "HSE06": -2.44, "PBEsol": -2.39}, {"member": "bare monoclinic HfO₂(-111)", "note": "1s of O in EtCOOH, bonded to H and C, and to Hf of the surface; counted from free EtCOOH's O bonded to H and C; its sort is unchecked against measurements", "r²SCAN": -2.3, "HSE06": -2.3, "PBEsol": -2.25}]}, {"quantity": "shift from free EtCOOH's C bonded to 2 H and 2 C, in eV", "methods_and_checks": ["Plane-wave PAW DFT in VASP 6.6.1, as the difference of total energies with and without a core hole, corrected on a surface for the hole's periodic images. Each functional takes the same structure, which r²SCAN+rVV10 in our DFT code relaxed, mostly from a learned potential's proposal. Each element's binding energies are tied to one measured line, so the functionals' agreement on their size shows little, and it's their changes between members that test them. The runs have a frozen core, and on our test molecules r²SCAN's 2p shifts of Al, Si, P and S were on average 6 to 7% larger than all-electron PySCF's, by up to 0.6 eV, and some metals' were off by as large a share or more. A small shift whose initial- and final-state parts nearly cancel can be off by a larger one. A member with unlike atoms of an element gives the sort that its note names. Unless the quantity names an element, that atom can be of another element from one member to the next, as the one that binds comes first. Outside metals each face has its own zero, its vacuum level, so a change of binding energy between faces includes that of their potentials, and spectra wouldn't show it as it stands. Members can differ in their site and coverage, and their own records have the known errors."], "members": [{"member": "bare α-Al₂O₃(0001)", "note": "1s of C in EtCOOH, bonded to 2 H and 2 C; counted from free EtCOOH's C bonded to 2 H and 2 C", "r²SCAN": -0.16, "HSE06": -0.15, "PBEsol": -0.21}, {"member": "bare anatase TiO₂(101)", "note": "1s of C in EtCOOH, bonded to 2 H and 2 C; counted from free EtCOOH's C bonded to 2 H and 2 C", "r²SCAN": -0.31, "HSE06": -0.26, "PBEsol": -0.39}, {"member": "bare monoclinic ZrO₂(-111)", "note": "1s of C in EtCOOH, bonded to 2 H and 2 C; counted from free EtCOOH's C bonded to 2 H and 2 C; its sort is unchecked against measurements", "r²SCAN": -1.51, "HSE06": -1.53, "PBEsol": -1.49}, {"member": "bare monoclinic HfO₂(-111)", "note": "1s of C in EtCOOH, bonded to 2 H and 2 C; counted from free EtCOOH's C bonded to 2 H and 2 C; its sort is unchecked against measurements", "r²SCAN": -1.38, "HSE06": -1.4, "PBEsol": -1.36}], "agreement": {"margin": 0.1, "all methods": {"on_each_member's_sign": {"agree": 4, "disagree": 0}, "on_each_pair's_order": {"agree": 6, "disagree": 0}}, "HSE06 against r²SCAN": {"on_each_member's_sign": {"agree": 4, "disagree": 0}, "on_each_pair's_order": {"agree": 6, "disagree": 0}, "mean_difference": 0.005, "mean_absolute_difference_as_percent_of_the_mean_size": 3.0, "mean_absolute_difference_in_changes_between_members_as_percent_of_their_mean_size": 4.7}, "PBEsol against r²SCAN": {"on_each_member's_sign": {"agree": 4, "disagree": 0}, "on_each_pair's_order": {"agree": 6, "disagree": 0}, "mean_difference": -0.0225, "mean_absolute_difference_as_percent_of_the_mean_size": 5.1, "mean_absolute_difference_in_changes_between_members_as_percent_of_their_mean_size": 7.2}}}, {"quantity": "shift from free EtCOOH's C bonded to 3 H and C, in eV", "methods_and_checks": ["Plane-wave PAW DFT in VASP 6.6.1, as the difference of total energies with and without a core hole, corrected on a surface for the hole's periodic images. Each functional takes the same structure, which r²SCAN+rVV10 in our DFT code relaxed, mostly from a learned potential's proposal. Each element's binding energies are tied to one measured line, so the functionals' agreement on their size shows little, and it's their changes between members that test them. The runs have a frozen core, and on our test molecules r²SCAN's 2p shifts of Al, Si, P and S were on average 6 to 7% larger than all-electron PySCF's, by up to 0.6 eV, and some metals' were off by as large a share or more. A small shift whose initial- and final-state parts nearly cancel can be off by a larger one. A member with unlike atoms of an element gives the sort that its note names. Unless the quantity names an element, that atom can be of another element from one member to the next, as the one that binds comes first. Outside metals each face has its own zero, its vacuum level, so a change of binding energy between faces includes that of their potentials, and spectra wouldn't show it as it stands. Members can differ in their site and coverage, and their own records have the known errors."], "members": [{"member": "bare α-Al₂O₃(0001)", "note": "1s of C in EtCOOH, bonded to 3 H and C; counted from free EtCOOH's C bonded to 3 H and C", "r²SCAN": -0.1, "HSE06": -0.1, "PBEsol": -0.17}, {"member": "bare anatase TiO₂(101)", "note": "1s of C in EtCOOH, bonded to 3 H and C; counted from free EtCOOH's C bonded to 3 H and C", "r²SCAN": -0.42, "HSE06": -0.37, "PBEsol": -0.5}, {"member": "bare monoclinic ZrO₂(-111)", "note": "1s of C in EtCOOH, bonded to 3 H and C; counted from free EtCOOH's C bonded to 3 H and C; its sort is unchecked against measurements", "r²SCAN": -1.19, "HSE06": -1.2, "PBEsol": -1.19}, {"member": "bare monoclinic HfO₂(-111)", "note": "1s of C in EtCOOH, bonded to 3 H and C; counted from free EtCOOH's C bonded to 3 H and C; its sort is unchecked against measurements", "r²SCAN": -1.1, "HSE06": -1.12, "PBEsol": -1.11}], "agreement": {"margin": 0.1, "all methods": {"on_each_member's_sign": {"agree": 3, "disagree": 0, "too_close_to_tell": 1}, "on_each_pair's_order": {"agree": 5, "disagree": 0, "too_close_to_tell": 1}}, "HSE06 against r²SCAN": {"on_each_member's_sign": {"agree": 3, "disagree": 0, "too_close_to_tell": 1}, "on_each_pair's_order": {"agree": 5, "disagree": 0, "too_close_to_tell": 1}, "mean_difference": 0.005, "mean_absolute_difference_as_percent_of_the_mean_size": 2.8, "mean_absolute_difference_in_changes_between_members_as_percent_of_their_mean_size": 5.6}, "PBEsol against r²SCAN": {"on_each_member's_sign": {"agree": 3, "disagree": 0, "too_close_to_tell": 1}, "on_each_pair's_order": {"agree": 5, "disagree": 0, "too_close_to_tell": 1}, "mean_difference": -0.04, "mean_absolute_difference_as_percent_of_the_mean_size": 5.7, "mean_absolute_difference_in_changes_between_members_as_percent_of_their_mean_size": 7.6}}}, {"quantity": "shift from the substrate's own line, of a surface atom that the species has changed, in eV", "methods_and_checks": ["Plane-wave PAW DFT in VASP 6.6.1, as the difference of total energies with and without a core hole, corrected on a surface for the hole's periodic images. Each functional takes the same structure, which r²SCAN+rVV10 in our DFT code relaxed, mostly from a learned potential's proposal. Each element's binding energies are tied to one measured line, so the functionals' agreement on their size shows little, and it's their changes between members that test them. The runs have a frozen core, and on our test molecules r²SCAN's 2p shifts of Al, Si, P and S were on average 6 to 7% larger than all-electron PySCF's, by up to 0.6 eV, and some metals' were off by as large a share or more. A small shift whose initial- and final-state parts nearly cancel can be off by a larger one. A member with unlike atoms of an element gives the sort that its note names. Unless the quantity names an element, that atom can be of another element from one member to the next, as the one that binds comes first. Outside metals each face has its own zero, its vacuum level, so a change of binding energy between faces includes that of their potentials, and spectra wouldn't show it as it stands. Members can differ in their site and coverage, and their own records have the known errors."], "members": [{"member": "bare α-Al₂O₃(0001)", "note": "2p3/2 of surface Al bonded to 3 O, and to O of the species", "r²SCAN": -0.13, "HSE06": -0.07, "PBEsol": -0.01}, {"member": "bare anatase TiO₂(101)", "note": "2p3/2 of surface Ti bonded to 5 O, and to O of the species", "r²SCAN": 0.13, "HSE06": 0.13, "PBEsol": 0.12}, {"member": "bare monoclinic ZrO₂(-111)", "note": "3d5/2 of surface Zr bonded to 5 O, and to O of the species; its sort is unchecked against measurements", "r²SCAN": -0.11, "HSE06": -0.1, "PBEsol": -0.11}, {"member": "bare monoclinic HfO₂(-111)", "note": "4f7/2 of surface Hf bonded to 5 O, and to O of the species; its sort is unchecked against measurements", "r²SCAN": -0.1, "HSE06": -0.08, "PBEsol": -0.09}], "agreement": {"margin": 0.1, "all methods": {"on_each_member's_sign": {"agree": 1, "disagree": 0, "too_close_to_tell": 3}, "on_each_pair's_order": {"agree": 3, "disagree": 0, "too_close_to_tell": 3}}, "HSE06 against r²SCAN": {"on_each_member's_sign": {"agree": 1, "disagree": 0, "too_close_to_tell": 3}, "on_each_pair's_order": {"agree": 3, "disagree": 0, "too_close_to_tell": 3}, "mean_difference": 0.0225, "mean_absolute_difference_as_percent_of_the_mean_size": 19.1, "mean_absolute_difference_in_changes_between_members_as_percent_of_their_mean_size": 24.1}, "PBEsol against r²SCAN": {"on_each_member's_sign": {"agree": 2, "disagree": 0, "too_close_to_tell": 2}, "on_each_pair's_order": {"agree": 3, "disagree": 0, "too_close_to_tell": 3}, "mean_difference": 0.03, "mean_absolute_difference_as_percent_of_the_mean_size": 29.8, "mean_absolute_difference_in_changes_between_members_as_percent_of_their_mean_size": 50.6}}}, {"quantity": "C 1s binding energy from the clean face's vacuum level, in eV", "methods_and_checks": ["Plane-wave PAW DFT in VASP 6.6.1, as the difference of total energies with and without a core hole, corrected on a surface for the hole's periodic images. Each functional takes the same structure, which r²SCAN+rVV10 in our DFT code relaxed, mostly from a learned potential's proposal. Each element's binding energies are tied to one measured line, so the functionals' agreement on their size shows little, and it's their changes between members that test them. The runs have a frozen core, and on our test molecules r²SCAN's 2p shifts of Al, Si, P and S were on average 6 to 7% larger than all-electron PySCF's, by up to 0.6 eV, and some metals' were off by as large a share or more. A small shift whose initial- and final-state parts nearly cancel can be off by a larger one. A member with unlike atoms of an element gives the sort that its note names. Unless the quantity names an element, that atom can be of another element from one member to the next, as the one that binds comes first. Outside metals each face has its own zero, its vacuum level, so a change of binding energy between faces includes that of their potentials, and spectra wouldn't show it as it stands. Members can differ in their site and coverage, and their own records have the known errors."], "members": [{"member": "bare anatase TiO₂(101)", "note": "1s of C in EtCOOH, bonded to 2 O and C; its own record has a doubt. Its energy was slow to settle, probably as electrons drifted into a level that the hole pulls down, so every functional's value may include some or all of that transfer.", "HSE06": 295.1, "PBEsol": 294.53}, {"member": "bare monoclinic ZrO₂(-111)", "note": "1s of C in EtCOOH, bonded to 2 O and C, and to O of the surface; its sort is unchecked against measurements", "r²SCAN": 294.07, "HSE06": 294.27, "PBEsol": 294.02}, {"member": "bare monoclinic HfO₂(-111)", "note": "1s of C in EtCOOH, bonded to 2 O and C, and to O of the surface; its sort is unchecked against measurements", "r²SCAN": 294.27, "HSE06": 294.46, "PBEsol": 294.21}]}, {"quantity": "shift from free EtCOOH's C bonded to 2 O and C, in eV", "methods_and_checks": ["Plane-wave PAW DFT in VASP 6.6.1, as the difference of total energies with and without a core hole, corrected on a surface for the hole's periodic images. Each functional takes the same structure, which r²SCAN+rVV10 in our DFT code relaxed, mostly from a learned potential's proposal. Each element's binding energies are tied to one measured line, so the functionals' agreement on their size shows little, and it's their changes between members that test them. The runs have a frozen core, and on our test molecules r²SCAN's 2p shifts of Al, Si, P and S were on average 6 to 7% larger than all-electron PySCF's, by up to 0.6 eV, and some metals' were off by as large a share or more. A small shift whose initial- and final-state parts nearly cancel can be off by a larger one. A member with unlike atoms of an element gives the sort that its note names. Unless the quantity names an element, that atom can be of another element from one member to the next, as the one that binds comes first. Outside metals each face has its own zero, its vacuum level, so a change of binding energy between faces includes that of their potentials, and spectra wouldn't show it as it stands. Members can differ in their site and coverage, and their own records have the known errors."], "members": [{"member": "bare anatase TiO₂(101)", "note": "1s of C in EtCOOH, bonded to 2 O and C; counted from free EtCOOH's C bonded to 2 O and C; its own record has a doubt. Its energy was slow to settle, probably as electrons drifted into a level that the hole pulls down, so every functional's value may include some or all of that transfer.", "HSE06": -0.09, "PBEsol": -0.34}, {"member": "bare monoclinic ZrO₂(-111)", "note": "1s of C in EtCOOH, bonded to 2 O and C, and to O of the surface; counted from free EtCOOH's C bonded to 2 O and C; its sort is unchecked against measurements", "r²SCAN": -0.9, "HSE06": -0.93, "PBEsol": -0.85}, {"member": "bare monoclinic HfO₂(-111)", "note": "1s of C in EtCOOH, bonded to 2 O and C, and to O of the surface; counted from free EtCOOH's C bonded to 2 O and C; its sort is unchecked against measurements", "r²SCAN": -0.7, "HSE06": -0.73, "PBEsol": -0.66}]}]}